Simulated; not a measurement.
{"formula": "PdBi3", "space_group": "Im-3", "property": "plasma frequency and Fermi velocity", "method": {"name": "r²SCAN+rVV10", "program": "The DFT code and BoltzTraP2 26.3.1", "known_error": "In our tests on 28 metals, its plasma frequencies missed the measured ones by 13% in the median and were mostly too high, most of all in the magnets Fe and FeSn, at 1.7 and 2.6 times the measured."}, "notes": ["BoltzTraP2 interpolated the bands from 1269 irreducible k-points. The sums over the Fermi surface are at 300 K, without spin–orbit coupling. The plasma frequency is Drude's, unscreened. All electrons are taken to have one mean free path λ, which isn't calculated. Correlations that make electrons heavier are left out."], "caution": "The crystal's structure or ground state is in some doubt; see the notes after the results.", "values": {"plasma_frequency_eV": 3.61, "rms_fermi_velocity_1e5_m_per_s": 5.43, "resistivity_times_mean_free_path_1e-16_ohm_m2": 22.5}, "structure": {"cell": {"a": 9.83}, "sites": [["Pd", "8c", 0.25, 0.25, 0.25], ["Bi", "24g", 0, 0.1574, 0.3397]], "relaxed_in": "r²SCAN+rVV10", "starting_structure": "a calculated one, made by putting other elements into a structure from the Materials Project or the Crystallography Open Database and relaxing it with the learned potential PET-OMat"}, "ground_state": {"method": "r²SCAN+rVV10", "program": "dft", "energy_above_hull_meV_per_atom": 38, "magnetic_order": "none"}, "notes_on_the_results": {"notes": ["On their own k-mesh, these sums have 0.50 states per eV and atom at the Fermi level.", "The remaining notes are on the crystal's structure and ground state.", "Learned potentials relaxed some other structures of this formula and put them higher, and DFT didn't calculate them, so one may still be lower."]}, "run_times": {"this_property": ["r²SCAN+rVV10 single point with band energies, 12 runs (16 atoms, 5×5×5 k-mesh): from 9 s (bands at 18 k-points) to 69 s (bands at 635 k-points) on 16 vCPUs (AMD EPYC), summing to 7.9 min.", "BoltzTraP2, band interpolation and Boltzmann transport, 6 runs (16 atoms, 7 bands): from 4 s (18 irreducible k-points) to 17 s (1,269 irreducible k-points) on 4 vCPUs (AMD EPYC), summing to 44 s.", "Together these used 2.2 vCPU-hours."]}}